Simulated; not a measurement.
{"material": "amorphous Si₅₉C₃₀H₁₁ at 2.535 g/cm³", "nominal_atomic_percent": {"C": 30.0, "H": 11.0, "Si": 59.0}, "how_its_cells_were_made": "Learned potentials (NEPs) cooled 6 melts of about 109 atoms (starting temperature 3100 to 3700 K) at 7.1 to 120 K/ps, at the stated density. Of several coolings of each, the amorphous one of lowest energy was annealed by the learned potential PET-MAD. The amorphous ones were 3 from NEP89 and 3 from the NEP fitted to PBEsol. VASP, in r²SCAN+rVV10 without spin, then relaxed each glass's atoms at 0 K. Springs hindered gas molecules from forming while it was hot. The density is an input. So fast a quench leaves far more dangling bonds than a real film has, and the composition may really crystallise or unmix.", "cell": "Number 4 of 6. One cell's values scatter about the glass's.", "atoms_in_the_cell": {"C": 32, "H": 12, "Si": 63}, "structure": {"method": "A learned potential's quench, last relaxed in r²SCAN+rVV10 by our DFT code.", "cubic_cell_side_angstrom": 11.236, "positions_angstrom": {"C": [[9.65, 8.15, 7.26], [8.91, 8.29, 4.11], [10.5, 1.19, 8.27], [8.03, 3.73, 1.62], [8.89, 3.72, 7.49], [5.14, 6.17, 9.8], [1.17, 7.76, 6.76], [0.74, 0.61, 5.47], [2.8, 5.12, 7.33], [3.15, 2.86, 5.07], [10.63, 2.87, 3.71], [1.61, 3.02, 9.29], [9.04, 1.38, 5.66], [2.45, 1.02, 7.5], [10.1, 3.24, 10.43], [5.31, 3.42, 2.81], [5.96, 3.79, 8.3], [9.57, 5.64, 2.79], [6.58, 6.31, 2.93], [0.47, 3.26, 6.48], [0.56, 7.55, 3.84], [2.35, 7.34, 9.48], [6.69, 2.17, 10.9], [0.71, 10.02, 8.76], [5.05, 5.29, 5.27], [10.15, 5.71, 5.63], [5.85, 8.33, 5.06], [11.12, 5.51, 8.47], [8.11, 5.06, 9.95], [7.19, 6.29, 7.18], [4.2, 7.48, 7.19], [7.81, 4.08, 4.61]], "H": [[6.94, 1.24, 2.26], [4.23, 10.98, 2.23], [1.16, 4.88, 4.29], [5.15, 3.96, 7.59], [10.13, 0.09, 3.44], [4.78, 0.92, 3.92], [4.75, 0.61, 6.14], [6.82, 8.94, 2.64], [6.56, 1.53, 4.5], [7.38, 1.53, 8.27], [10.87, 1.29, 1.56], [0.07, 7.07, 10.73]], "Si": [[3.55, 11.08, 6.56], [0.03, 4.07, 0.51], [5.2, 7.78, 10.99], [0.06, 1.96, 9.76], [5.25, 2.82, 9.7], [8.57, 8.53, 10.2], [9.63, 4.47, 9.02], [1.21, 4.22, 7.88], [3.72, 4.33, 5.87], [2.01, 10.62, 4.82], [7.86, 7.98, 7.74], [10.18, 9.23, 8.74], [8.47, 5.04, 6.19], [8.26, 3.43, 11.01], [6.13, 4.75, 3.93], [2.89, 7.76, 0.02], [10.47, 6.13, 1.21], [4.36, 4.66, 10.75], [5.14, 10.09, 10.09], [3.94, 4.03, 1.65], [8.39, 11.0, 6.41], [8.81, 10.34, 0.5], [2.99, 6.09, 1.89], [7.25, 2.8, 7.51], [9.1, 3.89, 3.19], [3.14, 10.16, 2.8], [7.2, 0.31, 10.48], [4.49, 9.31, 7.79], [1.83, 2.05, 6.0], [9.63, 9.17, 5.66], [4.26, 8.34, 3.84], [9.0, 0.02, 8.67], [0.16, 8.14, 2.09], [1.67, 9.49, 0.99], [3.1, 1.86, 9.05], [10.06, 2.41, 6.96], [2.72, 1.97, 1.67], [7.09, 7.96, 3.74], [9.32, 9.09, 2.42], [0.38, 2.47, 2.12], [10.83, 6.71, 7.07], [5.61, 6.77, 6.17], [8.54, 6.46, 11.1], [1.75, 8.61, 8.3], [7.91, 5.66, 1.88], [10.43, 1.14, 4.5], [0.92, 10.95, 10.51], [2.32, 6.84, 3.99], [0.02, 4.22, 4.99], [6.64, 5.42, 8.83], [0.91, 6.22, 9.84], [5.12, 7.09, 2.04], [7.49, 2.36, 5.28], [2.02, 4.31, 10.6], [3.2, 0.4, 10.87], [4.09, 2.2, 3.64], [2.66, 6.75, 6.29], [0.72, 0.25, 7.5], [3.7, 6.37, 8.58], [6.48, 9.51, 6.45], [6.59, 2.56, 1.65], [10.09, 6.76, 4.11], [0.68, 8.79, 5.23]]}}, "density": {"method": "It's an input.", "g_per_cm3": 2.54}, "pressure": {"method": "The static pressure at that density, in r²SCAN+rVV10 by our DFT code.", "known_error": "It was within 1.5 GPa of VASP's in 19 films. It depends on the quench, and isn't a prediction of a deposited film's stress.", "gpa": -0.3}, "thermal_conductivity": {"method": "Calculated by the harmonic theory of Allen and Feldman, in r²SCAN+rVV10 without spin, by our plane-wave PAW DFT code. That relaxed the cell's atoms again at its volume, to 0.003 eV/Å, and found its force constants by perturbation theory, at 500 eV and the k-point (¼, ¼, ¼). They were interpolated to 4×4×4 wavevectors, with the long-ranged forces of the Born charges. A mode's diffusivity sums its couplings to the others by the heat flux, and we gave that sum's delta function a Gaussian's standard deviation of 1.5 meV, which is four spacings of the lower half of the modes. The modes have Bose–Einstein statistics, and the structure is frozen at every temperature. Anharmonicity, the long free paths of sound waves, any electrons' heat and a film's interfaces are left out.", "known_error": "It failed its check, and can read far too low. For 17 films of silicon nitride, silicon and carbon at room temperature, it gave a median 0.7 of the measured value, and 0.4 to 1.0 for eight in ten. It told them apart no better than one constant does. Hydrogenated silicon came out at a third of the measured value, and a bulk diamond-like carbon at under a tenth. Three carbon films read 0.8 to 1.5 at room temperature, and 0.4 to 0.9 at 100 K.", "cautions": ["Some of these results are doubtful; see the notes after them."], "at_300_k_w_per_m_k": 0.862, "along_x_y_and_z_at_300_k_w_per_m_k": [0.883, 0.759, 0.943], "by_temperature_w_per_m_k": {"100 K": 0.398, "150 K": 0.591, "200 K": 0.719, "250 K": 0.804, "300 K": 0.862, "400 K": 0.932, "500 K": 0.97, "600 K": 0.993}, "notes_on_the_results": {"cautions": ["In this cell, halving or doubling the Gaussian changes the value at 100 K by 14%."]}}, "dielectric_response": {"method": "Perturbation theory in r²SCAN+rVV10 by our DFT code, on a shifted 2×2×2 mesh, with the ions' part from the harmonic modes at Γ. One soft mode can dominate that part in a cell.", "known_error": "These weren't checked against measurements, and defect levels in a quenched cell's gap can inflate them. In 16 cells the electronic constant was a median 7% above that of a method in VASP, and the static one 11%.", "electronic_dielectric_constant": 12.5, "static_dielectric_constant": 16.8, "mean_born_charges_e": {"C": -2.93, "H": -0.63, "Si": 1.61}}, "run_times": ["r²SCAN+rVV10 relaxation, perturbation theory with a field and Allen–Feldman sums in our DFT code (107 atoms): 777 s on 16 vCPUs (AMD EPYC)."]}